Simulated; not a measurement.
{"material": "amorphous SiO₂/largely crystalline HfO₂ with an oxide layer of 75% Pa and 25% In", "family": "dipole layers between amorphous silica and largely crystalline hafnia", "design": {"dopant": "In", "codopant": "Pa", "share": 75}, "added_cations_1e14_per_cm2": {"In": 1.81, "Pa": 5.44}, "method": "Learned potentials made this structure. NEP89 quenched the two films, and PET-MAD relaxed them, and then, with every mass set to 25 u, melted the middle of the stack at 5000 K, held it at 3200 K for 4.5 ps, cooled it to 1400 K in 9 ps and then to 100 K, and relaxed it. r²SCAN at 500 eV (PAW, Γ point, dipole correction) then relaxed it for up to 12 steps, towards 0.12 eV/Å. Atoms tagged 0 stayed where the potentials put them, and those tagged 2 moved as one body. The undoped stacks' and crystalline oxides' values were calculated beforehand in the DFT code, with the same PAW files. A threshold shift is the vacuum step of a blank, which is the same stack with a layer of HfO₂, less this stack's.", "check_against_measurements": "This method missed its check: for six elements, differences between mean shifts were 0.32 V off, where 0.25 was allowed and predicting no change gives 0.44. That supports a large change's direction, and not its size. The other quantities are unchecked. No measured shift was compared for In. No measured shift was compared for Pa.", "limits": "There is no silicon channel, gate metal or fixed charge, and the layer was put at the interface by hand. The potentials have no explicit long-range electrostatics. PET-MAD's energies favour large dipoles more than r²SCAN's do, so it probably exaggerates differences between layers. The slab's free faces can set its gap. The melt's height is fixed by an assumed volume for each oxide, which the added thickness mostly repeats.", "note": "This is one small glass. Its step scatters from glass to glass by 0.6 to 1.2 V, depending on the layer, so only the mean of many is a prediction. A state's shares are as the DFT code divides it among the atoms, and another division would give other shares.", "zero_of_the_shifts": "The blank only adds HfO₂ to HfO₂, which should shift nothing, yet its vacuum step lies 0.26 ± 0.05 V from that of the stack with no layer, for an unknown cause. So the zero of these shifts is unsure by about that much, and those from the blank were mostly more negative than the measured ones. This layer's mean shift is negative from the blank and positive from the stack with no layer, so the calculation doesn't show which way it moves a threshold.", "threshold_shift_of_all_cells_V": {"mean": -0.176, "standard_error": 0.06, "cells": 127, "mean_from_the_stack_with_no_layer": 0.085}, "r2SCAN": {"vacuum_step_hafnia_less_silica_eV": -1.232, "slab_gap_eV": 3.101, "highest_filled_state_shares": {"Si": 0.0, "O": 0.94, "Hf": 0.05, "Pa": 0.01, "In": 0.0}, "lowest_empty_state_shares": {"Si": 0.0, "O": 0.12, "Hf": 0.01, "Pa": 0.87, "In": 0.01}, "threshold_shift_V": -0.163, "largest_force_left_eV_per_angstrom": 0.084, "dopants": {"In": {"effective_coordination_number": 3.64, "oxygen_bond_angstrom": 2.036, "share_of_its_oxygens_on_Si": 0.43, "share_of_its_oxygens_on_Hf": 0.29}, "Pa": {"effective_coordination_number": 5.73, "oxygen_bond_angstrom": 2.183, "share_of_its_oxygens_on_Si": 0.29, "share_of_its_oxygens_on_Hf": 0.58}}, "Si_O_Si_bridges": 41, "oxygens_on_one_Si": 14, "O_O_bonds": 0}, "structure_from_the_learned_potentials": {"cell_angstrom": [10.5, 10.5, 30.0], "elements": "Si O O Si O O O O O O O O O O Si O O O O Si O Si O Si O O O Si O O Si O Si Si O O O O O Si O O Si Si Si Si Si O O O O O O Si Si O O O Si Si Si Si O O O O O O Si Si O O O O Hf O O Hf Hf O O Hf O O O O O Hf Hf O O Hf Hf O O Hf O O O O O Hf O O O Hf Hf Hf O O Hf O O O Hf O O O O O O O O Hf O Hf Hf Hf Hf O O O O O O O O Hf Hf Hf Hf O O O Pa In O Pa Pa O O O O O O Pa O O O O O Pa Pa O O O In O O O", "tags": "10011111001101001000000010101101100110010001010000011001001111001111100122122122222111111222112121112121222112121222112211221121211122121222111111111111111111111111111111", "positions_angstrom": [[8.19, 6.194, 12.882], [6.033, 1.217, 6.491], [3.886, 8.082, 8.807], [1.919, 3.218, 14.306], [0.636, 4.132, 13.958], [2.912, 4.256, 15.142], [10.136, 0.882, 9.798], [9.117, 6.774, 14.068], [4.447, 2.524, 8.218], [1.002, 2.716, 5.454], [8.773, 9.58, 13.223], [8.318, 9.682, 10.525], [8.086, 0.843, 8.177], [1.565, 7.789, 9.951], [3.244, 1.565, 8.748], [6.092, 9.52, 8.023], [9.097, 5.023, 12.115], [9.304, 9.105, 8.226], [6.905, 5.936, 6.22], [1.547, 9.244, 6.058], [5.449, 5.414, 8.47], [9.769, 4.477, 8.687], [0.288, 3.91, 7.587], [2.596, 6.413, 6.181], [7.828, 7.451, 11.915], [10.462, 9.365, 5.779], [8.487, 10.007, 16.386], [6.982, 0.121, 7.194], [0.448, 3.29, 11.192], [2.535, 2.501, 12.971], [2.14, 1.703, 6.069], [5.284, 3.375, 13.707], [4.452, 9.865, 14.531], [4.805, 9.402, 8.994], [7.857, 9.764, 6.125], [9.068, 3.226, 9.43], [10.293, 8.293, 11.633], [8.753, 5.523, 7.997], [1.642, 5.239, 5.583], [3.295, 2.596, 11.547], [5.622, 3.816, 6.319], [9.032, 7.354, 6.162], [8.516, 5.862, 6.433], [8.774, 8.803, 11.826], [4.952, 2.414, 6.667], [2.875, 7.43, 13.788], [9.152, 8.893, 6.591], [4.192, 6.049, 6.162], [2.104, 0.169, 5.517], [2.278, 7.878, 5.476], [9.487, 4.816, 5.572], [2.631, 1.911, 10.193], [2.375, 8.083, 12.401], [5.515, 5.344, 6.834], [2.284, 7.912, 8.558], [5.26, 9.73, 10.54], [2.138, 6.531, 7.736], [2.01, 1.713, 7.705], [8.982, 10.377, 9.207], [1.179, 7.532, 11.474], [0.048, 4.87, 11.354], [9.783, 2.29, 10.57], [3.814, 0.082, 8.585], [1.738, 9.137, 7.662], [10.454, 5.392, 9.822], [3.329, 6.451, 17.067], [6.749, 3.601, 11.045], [4.694, 1.709, 11.503], [5.225, 0.198, 11.858], [0.465, 4.179, 5.997], [3.65, 2.209, 5.72], [4.12, 6.445, 13.69], [7.277, 10.051, 24.479], [2.029, 3.04, 24.496], [7.76, 8.438, 20.192], [2.03, 10.045, 24.484], [4.473, 6.537, 24.546], [9.634, 10.232, 17.903], [5.902, 3.04, 23.005], [9.717, 3.044, 24.542], [7.277, 3.048, 24.473], [0.657, 10.046, 23.013], [9.718, 6.548, 24.536], [1.082, 4.823, 18.779], [8.792, 5.038, 18.562], [6.203, 10.064, 20.81], [7.735, 1.854, 14.723], [4.866, 3.036, 19.181], [2.109, 4.528, 20.476], [2.029, 6.548, 24.495], [4.473, 3.035, 24.54], [0.659, 3.047, 23.022], [10.172, 6.451, 18.977], [8.635, 3.1, 20.443], [10.042, 4.795, 22.727], [2.039, 8.431, 20.51], [2.066, 8.293, 22.533], [0.841, 10.029, 20.902], [3.488, 3.019, 17.539], [1.287, 1.037, 18.609], [7.314, 8.295, 22.528], [10.363, 5.635, 15.004], [10.04, 8.296, 22.721], [6.976, 5.339, 13.496], [2.068, 4.798, 22.54], [8.572, 8.296, 24.11], [3.321, 1.288, 24.118], [4.746, 9.735, 19.381], [6.332, 4.555, 18.803], [7.315, 4.803, 22.524], [2.15, 1.245, 20.438], [4.472, 10.038, 24.543], [6.624, 1.907, 18.621], [9.718, 10.046, 24.536], [8.568, 1.295, 24.107], [7.312, 1.296, 22.521], [9.294, 1.756, 17.742], [3.812, 4.994, 19.342], [10.041, 1.299, 22.723], [4.786, 1.289, 22.721], [8.602, 10.353, 19.791], [0.928, 2.961, 20.93], [4.791, 4.792, 22.73], [3.321, 8.287, 24.118], [6.05, 3.012, 20.911], [7.558, 1.507, 20.397], [8.569, 4.795, 24.11], [7.663, 10.349, 14.62], [5.903, 10.041, 23.01], [8.817, 6.624, 20.575], [1.09, 6.496, 20.831], [1.519, 2.133, 15.457], [2.065, 1.3, 22.533], [4.789, 8.289, 22.728], [4.009, 0.642, 15.413], [7.279, 6.547, 24.489], [3.856, 7.844, 19.72], [0.66, 6.546, 23.018], [5.908, 6.542, 23.015], [3.324, 4.789, 24.123], [7.684, 4.87, 20.369], [4.067, 1.08, 18.916], [5.84, 6.322, 16.562], [3.377, 2.888, 20.57], [5.206, 6.504, 18.592], [2.294, 4.632, 17.15], [1.068, 5.972, 11.958], [1.989, 8.052, 16.761], [5.217, 5.043, 14.965], [6.234, 6.524, 20.668], [3.63, 4.116, 11.172], [1.598, 6.923, 14.662], [3.33, 10.046, 20.764], [9.128, 8.231, 18.621], [0.828, 9.818, 16.654], [7.992, 3.242, 17.211], [8.867, 1.988, 11.845], [6.323, 8.459, 18.74], [4.214, 10.072, 12.944], [3.48, 9.433, 17.599], [3.335, 8.67, 14.822], [7.164, 2.808, 12.858], [2.621, 1.044, 16.967], [1.187, 7.997, 18.748], [5.941, 9.408, 14.875], [0.361, 6.365, 16.833], [5.21, 4.225, 9.968], [6.139, 3.642, 16.274], [9.041, 4.364, 15.822], [6.597, 0.525, 12.641]]}, "structure_after_r2SCAN": {"cell_angstrom": [10.5, 10.5, 30.0], "elements": "Si O O Si O O O O O O O O O O Si O O O O Si O Si O Si O O O Si O O Si O Si Si O O O O O Si O O Si Si Si Si Si O O O O O O Si Si O O O Si Si Si Si O O O O O O Si Si O O O O Hf O O Hf Hf O O Hf O O O O O Hf Hf O O Hf Hf O O Hf O O O O O Hf O O O Hf Hf Hf O O Hf O O O Hf O O O O O O O O Hf O Hf Hf Hf Hf O O O O O O O O Hf Hf Hf Hf O O O Pa In O Pa Pa O O O O O O Pa O O O O O Pa Pa O O O In O O O", "tags": "10011111001101001000000010101101100110010001010000011001001111001111100122122122222111111222112121112121222112121222112211221121211122121222111111111111111111111111111111", "positions_angstrom": [[8.215, 6.11, 12.846], [6.033, 1.217, 6.491], [3.886, 8.082, 8.807], [1.975, 3.117, 14.283], [0.722, 4.06, 13.912], [3.04, 4.126, 15.063], [10.161, 0.861, 9.759], [9.089, 6.675, 14.08], [4.447, 2.524, 8.218], [1.002, 2.716, 5.454], [8.749, 9.466, 13.205], [8.347, 9.643, 10.52], [8.086, 0.843, 8.177], [1.569, 7.8, 9.953], [3.244, 1.565, 8.748], [6.092, 9.52, 8.023], [9.161, 4.962, 12.106], [9.304, 9.105, 8.226], [6.905, 5.936, 6.22], [1.547, 9.244, 6.058], [5.449, 5.414, 8.47], [9.769, 4.477, 8.687], [0.288, 3.91, 7.587], [2.596, 6.413, 6.181], [7.837, 7.354, 11.867], [10.462, 9.365, 5.779], [8.62, 9.685, 16.332], [6.982, 0.121, 7.194], [0.487, 3.247, 11.16], [2.561, 2.377, 12.956], [2.14, 1.703, 6.069], [5.37, 3.229, 13.656], [4.458, 9.745, 14.523], [4.805, 9.402, 8.994], [7.857, 9.764, 6.125], [9.082, 3.215, 9.429], [10.289, 8.193, 11.643], [8.753, 5.523, 7.997], [1.642, 5.239, 5.583], [3.328, 2.519, 11.534], [5.622, 3.816, 6.319], [9.032, 7.354, 6.162], [8.516, 5.862, 6.433], [8.775, 8.718, 11.796], [4.952, 2.414, 6.667], [2.893, 7.312, 13.754], [9.152, 8.893, 6.591], [4.192, 6.049, 6.162], [2.104, 0.169, 5.517], [2.278, 7.878, 5.476], [9.487, 4.816, 5.572], [2.615, 1.888, 10.187], [2.364, 8.044, 12.422], [5.515, 5.344, 6.834], [2.284, 7.912, 8.558], [5.308, 9.678, 10.528], [2.138, 6.531, 7.736], [2.01, 1.713, 7.705], [8.983, 10.368, 9.203], [1.197, 7.485, 11.464], [0.105, 4.825, 11.332], [9.813, 2.26, 10.542], [3.814, 0.082, 8.585], [1.738, 9.137, 7.662], [10.474, 5.377, 9.816], [3.33, 6.181, 17.103], [6.772, 3.456, 11.05], [4.678, 1.59, 11.481], [5.264, 0.122, 11.857], [0.465, 4.179, 5.997], [3.65, 2.209, 5.72], [4.134, 6.326, 13.608], [7.332, 9.745, 24.428], [2.084, 2.734, 24.445], [7.77, 8.123, 20.134], [2.085, 9.739, 24.433], [4.528, 6.231, 24.494], [9.719, 9.952, 17.886], [5.957, 2.734, 22.954], [9.772, 2.738, 24.491], [7.332, 2.742, 24.421], [0.712, 9.74, 22.962], [9.774, 6.241, 24.485], [1.144, 4.555, 18.734], [8.852, 4.736, 18.511], [6.233, 9.778, 20.741], [7.83, 1.693, 14.772], [4.896, 2.761, 19.149], [2.16, 4.237, 20.431], [2.084, 6.241, 24.444], [4.528, 2.729, 24.489], [0.714, 2.741, 22.97], [10.205, 6.177, 18.95], [8.665, 2.785, 20.364], [10.097, 4.489, 22.676], [2.089, 8.14, 20.459], [2.121, 7.987, 22.482], [0.898, 9.734, 20.852], [3.521, 2.822, 17.515], [1.274, 0.785, 18.577], [7.369, 7.989, 22.477], [10.351, 5.501, 14.973], [10.095, 7.99, 22.67], [6.999, 5.218, 13.423], [2.124, 4.492, 22.489], [8.627, 7.99, 24.059], [3.376, 0.982, 24.067], [4.774, 9.482, 19.297], [6.383, 4.275, 18.728], [7.37, 4.497, 22.472], [2.181, 0.962, 20.398], [4.527, 9.732, 24.492], [6.606, 1.61, 18.565], [9.774, 9.74, 24.484], [8.624, 0.989, 24.056], [7.367, 0.99, 22.47], [9.232, 1.429, 17.664], [3.901, 4.734, 19.397], [10.096, 0.992, 22.672], [4.841, 0.982, 22.67], [8.639, 10.045, 19.743], [0.978, 2.666, 20.876], [4.846, 4.486, 22.679], [3.376, 7.981, 24.067], [6.1, 2.73, 20.862], [7.576, 1.195, 20.322], [8.624, 4.489, 24.059], [7.716, 10.208, 14.667], [5.958, 9.735, 22.959], [8.87, 6.31, 20.538], [1.147, 6.207, 20.77], [1.554, 2.123, 15.515], [2.12, 0.994, 22.482], [4.844, 7.983, 22.676], [3.921, 0.536, 15.33], [7.334, 6.24, 24.438], [3.867, 7.601, 19.563], [0.715, 6.24, 22.967], [5.963, 6.236, 22.964], [3.379, 4.482, 24.072], [7.733, 4.553, 20.323], [4.038, 0.827, 18.858], [5.83, 6.135, 16.486], [3.42, 2.594, 20.541], [5.248, 6.202, 18.551], [2.257, 4.371, 17.04], [1.143, 5.912, 11.922], [2.048, 7.82, 16.742], [5.255, 4.918, 14.866], [6.302, 6.25, 20.593], [3.691, 4.038, 11.174], [1.636, 6.777, 14.65], [3.384, 9.756, 20.7], [9.117, 7.916, 18.568], [0.951, 9.616, 16.6], [8.031, 3.011, 17.132], [8.916, 1.907, 11.821], [6.321, 8.153, 18.69], [4.292, 9.909, 12.926], [3.521, 9.244, 17.484], [3.388, 8.51, 14.818], [7.253, 2.701, 12.865], [2.625, 0.848, 16.954], [1.16, 7.809, 18.702], [5.945, 9.375, 14.963], [0.422, 6.129, 16.805], [5.278, 4.182, 9.964], [6.279, 3.528, 16.148], [9.122, 4.166, 15.763], [6.624, 0.493, 12.651]]}, "run_times": ["melt and quench of 2 cells with the learned potential PET-MAD, 64 runs (170 atoms): 4,447 to 6,312 s each on 4 vCPUs (AMD EPYC).", "r²SCAN relaxation, 128 runs (170 atoms): 335 to 3,341 s each on 16 vCPUs (AMD EPYC, Intel Xeon).", "HSE06 single point, 4 runs (170 atoms): 583 to 734 s each on 16 vCPUs (AMD EPYC)."]}